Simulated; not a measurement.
{"formula": "Li2Mn3GeO8", "space_group": "C2/m", "property": "magnetic ground state among collinear orders", "method": {"name": "r²SCAN+U (U = 1.7 eV on Mn)", "program": "dft", "known_error": "On oxides and halides with a U in our tests, it told rightly whether a magnet has a net moment or is an antiferromagnet in 158 of 184, missed measured ordered moments by 0.3 μB on average, and gave an order to 10 of 11 that really have none. Its competing phases and elements may have used any of our builds. Put on one zero, their energies agreed within 0.13 meV per atom in nine of ten, but about one magnetic run in fifty ended in another state."}, "notes": ["The moments are spins alone, and a site's is that within a sphere whose radius is about 0.4 of its atom's shortest bond.", "A label such as Mn1 counts that element's sites, in the structure's order.", "In our tests on oxides, the gap in r²SCAN with a U missed measured ones by 0.5 eV on average, and was about as often too wide as too narrow."], "caution": "Some of these results are doubtful; see the notes after them.", "structure": {"cell": {"a": 10.373, "b": 5.732, "c": 5.674, "beta": 122.9}, "sites": [["Li", "4i", 0.3637, 0, 0.615], ["Mn", "2a", 0, 0, 0], ["Mn", "4e", 0.25, 0.25, 0], ["Ge", "2c", 0, 0, 0.5], ["O", "4i", 0.222, 0, 0.1987], ["O", "4i", 0.223, 0, 0.7458], ["O", "8j", 0.0021, 0.2205, 0.2544]], "relaxed_in": "r²SCAN+U (U = 1.7 eV on Mn)", "starting_structure": "a guess, made by putting other elements into another crystal's structure, and relaxing or resizing it with learned potentials"}, "values": {"magnetic_order": "ferrimagnetic", "kind_of_order_is_decided_in_this_method": false, "net_moment_μB_per_formula_unit": 3.0, "magnetisation_T": 0.25, "site_moments_μB": {"Mn1": 2.66, "Mn2": [3.35, -3.35], "O3": [0.03, -0.03]}, "list_of_orders": [{"order": "the ground state's order (spins opposed in all of the Mn2–Mn2 pairs at 2.87 Å, half of the Mn1–Mn2 pairs at 2.97 Å, half at 4.99 Å and all of the Mn2–Mn2 pairs at 5.20 Å)", "energy_meV_per_magnetic_atom": -16.1}, {"order": "spins opposed in all of the Mn2–Mn2 pairs at 2.87 Å, half of the Mn1–Mn2 pairs at 2.97 Å, half at 4.99 Å and half of the Mn2–Mn2 pairs at 5.20 Å", "energy_meV_per_magnetic_atom": -15.1}, {"order": "spins opposed in all of the Mn2–Mn2 pairs at 2.87 Å, half of the Mn1–Mn2 pairs at 2.97 Å, half at 4.99 Å and none of the Mn2–Mn2 pairs at 5.20 Å", "energy_meV_per_magnetic_atom": -11.8}, {"order": "parallel spins", "energy_meV_per_magnetic_atom": 0}]}, "ground_state": {"method": "r²SCAN+U", "program": "dft", "energy_above_hull_meV_per_atom": 3}, "notes_on_the_results": {"notes": ["By their coarse meshes of k-points, the list's energies can be several meV off.", "The magnetic order is undecided, since the lowest states are too close to rank with confidence. One of them has opposed spins and no net moment, and the values are for another. Spins are opposed in all of the Mn2–Mn2 pairs at 2.87 Å and in half of the Mn1–Mn2 pairs at 2.96 Å.", "This is the lowest state found from ten collinear starts. The list's distances and energies, per Mn, are from rougher runs with fewer k-points, on the structure relaxed from parallel spins. With the two compared states relaxed and with the full k-points, this state lies 17.4 meV per Mn below parallel spins. The gap depends on the order: in r²SCAN+U and on the same k-points, another state, with opposed spins and no net moment, has a gap that is 0.35 eV wider. The list leaves out further states, from +0.3 up.", "In its magnetic order, a distortion strains the crystal by up to 0.4%, which is averaged out in the structure that is given.", "The electrons with a U may settle in several states, and this is the lowest that a search found in this cell."]}}